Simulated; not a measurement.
{"formula": "Ti2CrAg", "space_group": "P4/mmm", "property": "magnetic moments under pressure", "method": {"name": "r²SCAN, from cells of slightly less and more volume with the shape and atoms relaxed, at 0 K", "program": "dft", "known_error": "In our tests of r²SCAN on three strongly magnetic metals, the net moment's fall with pressure was within 12% of the measured one in two of them, but three times too small in YFe₂, and in 29 crystals whose d ln m/d ln V was 1 or more, another meta-GGA found no magnetic order in half, and typically differed by a factor of two in the rest."}, "notes": ["The remaining notes are on the crystal's structure and ground state.", "r²SCAN puts the magnetic metals Cr, Fe and Co too low in energy beside many of their compounds, so one that has been made can seem unstable, most of all where that element is among its competing phases.", "r²SCAN can give a metal moments that are too large, or that the real one lacks, and can choose the wrong order."], "values": {"log_moment_slope_with_log_volume": 2.84, "hydrostatic_bulk_modulus_GPa": 107}, "structure": {"cell": {"a": 2.949, "c": 7.401}, "sites": [["Ti", "2g", 0, 0, 0.2239], ["Cr", "1c", 0.5, 0.5, 0], ["Ag", "1d", 0.5, 0.5, 0.5]], "relaxed_in": "r²SCAN", "starting_structure": "a calculated one from the Alexandria database"}, "ground_state": {"method": "r²SCAN", "program": "dft", "energy_above_hull_meV_per_atom": 76, "magnetic_order": "ferrimagnetic"}, "notes_on_the_results": {"notes": ["With 2% less and more volume (steps of 0.02 in ln V), and the shape and atoms relaxed, in the same magnetic order, the pressure changes by +2.23 and −2.05 GPa, which is a bulk modulus of 107 GPa. Each 1% of volume changes a by 0.18% and c by 0.64%.", "The integral of the spin density's size, which is 1.01 μB per atom, changes by −5.89% when squeezed and by +5.48% when stretched, so d ln m/d ln V is 2.84. The net moment changes by +0.036 and −0.034 μB per formula unit."]}, "run_times": {"this_property": ["r²SCAN relaxation in a fixed cell, 7 runs (4 atoms, 3,388 k-points, spin-polarised): from 9 s (2 steps) to 29 s (3 steps) on 16 vCPUs, summing to 2.0 min."]}}